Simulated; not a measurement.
{"formula": "C4H2Cl2N4O2", "space_group": "C2/c", "property": "electric field gradients and quadrupole couplings", "method": {"name": "r²SCAN+rVV10", "program": "dft", "known_error": "In our tests on 74 crystals, 83 quadrupole couplings of various elements lay typically 10% from the measured ones, and within 25% four times in five, though small ones can be far off."}, "notes": ["The gradients are for atoms at rest. Vzz is the tensor's principal value of largest size. A coupling is the size of eQVzz/h, for the isotope's tabulated quadrupole moment Q (Stone, IAEA, INDC(NDS)-0833, 2021). A site's number counts its element's sites in the structure's order.", "Our tests had no ²H, and no ¹⁴N in a molecule. Where water or a CH₃, NH₃ or NH₄ group turns, a measured coupling is an average, and can be far smaller.", "The remaining notes are on the crystal's structure and ground state.", "In a crystal of molecules, the gap in r²SCAN+rVV10 was typically 35 to 45% narrower than by G₀W₀ in our tests."], "structure": {"cell": {"a": 17.511, "b": 6.495, "c": 13.884, "beta": 115.71}, "sites": [["C", "8f", 0.1128, 0.4314, 0.1173], ["C", "8f", 0.1426, 0.3839, 0.6735], ["C", "8f", 0.1639, 0.3381, 0.0718], ["C", "8f", 0.2523, 0.3869, 0.6317], ["H", "8f", 0.0979, 0.0745, 0.0115], ["H", "8f", 0.1874, 0.1211, 0.9858], ["O", "8f", 0.0212, 0.4501, 0.3926], ["O", "8f", 0.022, 0.1569, 0.0758], ["N", "8f", 0.0335, 0.3415, 0.1002], ["N", "8f", 0.148, 0.1618, 0.0195], ["N", "8f", 0.2132, 0.2932, 0.6827], ["N", "8f", 0.2334, 0.4405, 0.0784], ["Cl", "8f", 0.0934, 0.2628, 0.7404], ["Cl", "8f", 0.1593, 0.238, 0.3646]], "relaxed_in": "r²SCAN+rVV10", "starting_structure": "a measured one from the Crystallography Open Database"}, "values": {"sites": {"C1": {"Vzz_1e21_V_per_m2": 2.79, "asymmetry": 0.28}, "C2": {"Vzz_1e21_V_per_m2": -2.64, "asymmetry": 0.38}, "C3": {"Vzz_1e21_V_per_m2": 2.84, "asymmetry": 0.22}, "C4": {"Vzz_1e21_V_per_m2": -2.28, "asymmetry": 0.39}, "H1": {"Vzz_1e21_V_per_m2": 3.51, "asymmetry": 0.14, "isotope": "2H", "quadrupole_coupling_size_MHz": 0.242, "highest_NQR_line_MHz": 0.19}, "H2": {"Vzz_1e21_V_per_m2": 2.99, "asymmetry": 0.18, "isotope": "2H", "quadrupole_coupling_size_MHz": 0.207, "highest_NQR_line_MHz": 0.164}, "O1": {"Vzz_1e21_V_per_m2": -21.9, "asymmetry": 0.73, "isotope": "17O", "quadrupole_coupling_size_MHz": 13.6, "highest_NQR_line_MHz": 3.75}, "O2": {"Vzz_1e21_V_per_m2": -21.5, "asymmetry": 0.8, "isotope": "17O", "quadrupole_coupling_size_MHz": 13.3, "highest_NQR_line_MHz": 3.64}, "N1": {"Vzz_1e21_V_per_m2": -1.54, "asymmetry": 0.74, "isotope": "14N", "quadrupole_coupling_size_MHz": 0.759, "highest_NQR_line_MHz": 0.71}, "N2": {"Vzz_1e21_V_per_m2": -5.64, "asymmetry": 0.56, "isotope": "14N", "quadrupole_coupling_size_MHz": 2.79, "highest_NQR_line_MHz": 2.48}, "N3": {"Vzz_1e21_V_per_m2": -7.82, "asymmetry": 0.32, "isotope": "14N", "quadrupole_coupling_size_MHz": 3.87, "highest_NQR_line_MHz": 3.21}, "N4": {"Vzz_1e21_V_per_m2": -7.27, "asymmetry": 0.43, "isotope": "14N", "quadrupole_coupling_size_MHz": 3.59, "highest_NQR_line_MHz": 3.08}, "Cl1": {"Vzz_1e21_V_per_m2": 37.0, "asymmetry": 0.34, "Vzz_axis": "towards a neighbouring C", "isotope": "35Cl", "quadrupole_coupling_size_MHz": 73.1, "highest_NQR_line_MHz": 37.3}, "Cl2": {"Vzz_1e21_V_per_m2": 34.6, "asymmetry": 0.24, "Vzz_axis": "towards a neighbouring C", "isotope": "35Cl", "quadrupole_coupling_size_MHz": 68.3, "highest_NQR_line_MHz": 34.5}}}, "ground_state": {"method": "r²SCAN+rVV10", "program": "dft", "energy_above_hull_meV_per_atom": 369, "magnetic_order": "none"}, "notes_on_the_results": {"notes": ["By Löwdin's projections, Cl1's p orbital along the axis of Vzz holds 1.24 electrons, and the two across it 1.90 each on average; Cl2's p orbital along the axis of Vzz holds 1.25 electrons, and the two across it 1.92 each on average. These counts move charge from anions to cations, so they compare only between sites with like neighbours, and to about 0.03 electron. In our tests such counts followed large changes of a gradient, but not always those of about 10%.", "The remaining notes are on the crystal's structure and ground state.", "Its volume ends 7% smaller than in the measured structure from which it began. The calculation leaves out thermal and zero-point expansion."]}, "run_times": {"this_property": ["r²SCAN+rVV10 single point with electric field gradients (56 atoms, 72 k-points): 27 s on 16 vCPUs (Intel Xeon).", "r²SCAN+rVV10 single point (56 atoms, 72 k-points): 43 s on 16 vCPUs (Intel Xeon).", "Together these used 19 vCPU-minutes."]}}